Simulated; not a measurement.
{"formula": "Lu2O2(O2)", "space_group": "C2/m", "property": "infrared spectrum", "method": {"name": "r²SCAN, from the harmonic vibrations at Γ and the Born charges", "program": "dft", "known_error": "In our tests of r²SCAN on 200 measured infrared and Raman lines of 41 crystals, half of the frequencies were within 1.6% and nine in ten within 7%, soft ones worst, but no intensity was compared with a measurement."}, "notes": ["By symmetry, the optical modes are 6Ag + 3Bg, seen in Raman spectra alone; and 2Au + 4Bu, seen in infrared spectra alone.", "Only a few kinds of bond are examined in naming a mode's motion, so it may also stretch others.", "The lines are at their harmonic, transverse frequencies. Stability away from Γ wasn't calculated. Intensities are areas, averaged over directions and for a mole of the formula as it's written. A relative one has the largest as 100, and is null where symmetry forbids the line. Brackets give the direction of the field that is absorbed. Only the main shares of the kinetic energy are given.", "The remaining notes are on the crystal's structure and ground state.", "The gap in r²SCAN is typically 20 to 30% too narrow, by our tests."], "structure": {"cell": {"a": 6.762, "b": 3.577, "c": 6.035, "beta": 95.77}, "sites": [["Lu", "4i", 0.1795, 0, 0.2278], ["O", "4i", 0.1454, 0, 0.8535], ["O", "4i", 0.4042, 0, 0.5478]], "relaxed_in": "r²SCAN", "starting_structure": "a calculated one from the Alexandria database"}, "values": {"infrared_active_lines": 6, "strongest_line_cm-1": 302, "its_intensity_km_per_mol": 874, "total_intensity_km_per_mol": 3018, "highest_polar_longitudinal_frequency_cm-1": 583, "lines": [{"frequency_cm-1": 104, "symmetry": "Bg", "relative_intensity": null, "raman_active": true, "kinetic_energy": "Lu 96%"}, {"frequency_cm-1": 112, "symmetry": "Ag", "relative_intensity": null, "raman_active": true, "kinetic_energy": "Lu 98%"}, {"frequency_cm-1": 201, "symmetry": "Ag", "relative_intensity": null, "raman_active": true, "kinetic_energy": "Lu 99%"}, {"frequency_cm-1": 263, "symmetry": "Bu (⊥ b)", "relative_intensity": 46, "raman_active": false, "kinetic_energy": "O 89%", "motion": "shifts O₂ groups"}, {"frequency_cm-1": 284, "symmetry": "Au (∥ b)", "relative_intensity": 60, "raman_active": false, "kinetic_energy": "O 88%", "motion": "shifts O₂ groups"}, {"frequency_cm-1": 302, "symmetry": "Bu (⊥ b)", "relative_intensity": 100, "raman_active": false, "kinetic_energy": "O 85%", "motion": "stretches Lu–O"}, {"frequency_cm-1": 377, "symmetry": "Bg", "relative_intensity": null, "raman_active": true, "kinetic_energy": "O 97%", "motion": "turns O₂ groups"}, {"frequency_cm-1": 385, "symmetry": "Ag", "relative_intensity": null, "raman_active": true, "kinetic_energy": "O 100%", "motion": "turns O₂ groups"}, {"frequency_cm-1": 404, "symmetry": "Au (∥ b)", "relative_intensity": 49, "raman_active": false, "kinetic_energy": "O 96%", "motion": "stretches Lu–O"}, {"frequency_cm-1": 436, "symmetry": "Bu (⊥ b)", "relative_intensity": 73, "raman_active": false, "kinetic_energy": "O 96%", "motion": "stretches Lu–O"}, {"frequency_cm-1": 443, "symmetry": "Bg", "relative_intensity": null, "raman_active": true, "kinetic_energy": "O 99%", "motion": "stretches Lu–O"}, {"frequency_cm-1": 474, "symmetry": "Ag", "relative_intensity": null, "raman_active": true, "kinetic_energy": "O 99%"}, {"frequency_cm-1": 477, "symmetry": "Bu (⊥ b)", "relative_intensity": 16, "raman_active": false, "kinetic_energy": "O 100%", "motion": "stretches Lu–O"}, {"frequency_cm-1": 491, "symmetry": "Ag", "relative_intensity": null, "raman_active": true, "kinetic_energy": "O 98%", "motion": "stretches Lu–O"}, {"frequency_cm-1": 914, "symmetry": "Ag", "relative_intensity": null, "raman_active": true, "kinetic_energy": "O 100%", "motion": "stretches O–O"}]}, "ground_state": {"method": "r²SCAN", "program": "dft", "energy_above_hull_meV_per_atom": 25, "magnetic_order": "none"}, "notes_on_the_results": {"notes": ["The Born charges, as means over directions and each element's atoms, are 3.60 for Lu and −1.80 for O. A line's dipole needn't follow from the mean Born charges, since their principal values run from −2.58 to −1.05 for O."]}, "run_times": {"this_property": ["r²SCAN DFPT Γ-point phonons, permittivity and Born charges with their ground state (6 atoms, 128 k-points, further k-points of its own for the field's response): 11 s on 16 vCPUs (AMD EPYC)."]}}